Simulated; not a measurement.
{"formula": "Mg2Mn3AlS8", "space_group": "C2/m", "property": "relaxed structure and formation energy", "method": {"name": "r²SCAN", "program": "dft", "known_error": "On magnetic metals in our tests, it missed measured formation enthalpies by 0.08 eV per atom and volumes by 2% on average. Its competing phases and elements may have used one too. Put on one zero, their energies agreed within 0.13 meV per atom in nine of ten, but about one magnetic run in fifty ended in another state."}, "notes": ["A learned potential took the relaxation's first steps, and DFT finished it. No distortion of lower symmetry was looked for, except any that an order of spins or orbitals brings, so the crystal may be unstable against one.", "The hull is built from a list of measured and predicted phases of these elements, in the same method. Most of those were relaxed by a learned potential and then loosely by DFT, which in a few left the potential's cell as it was.", "In our tests the cohesive energies of 22 transition metals missed by 0.4 eV per atom on average, and a compound carries its elements' errors in proportion.", "The states at the Fermi level are averaged over about 0.1 eV.", "A label such as Mn1 counts that element's sites, in the structure's order.", "Without a U, r²SCAN can turn an insulating sulfide or selenide with moments into a metal, as r²SCAN did GaV₄S₈ in our tests, though most such metals had no gap in HSE06 either.", "r²SCAN can give a metal moments that are too large, or that the real one lacks, and can choose the wrong order."], "caution": "Some of these results are doubtful; see the notes after them.", "values": {"formation_energy_eV_per_atom": -1.148, "energy_above_hull_meV_per_atom": 53, "cohesive_energy_eV_per_atom": 4.03, "band_gap_eV": 0.0, "states_at_fermi_level_per_eV_per_atom": 0.2, "unenhanced_sommerfeld_coefficient_mJ_per_K2_per_mol_of_atoms": 0.47, "density_g_per_cm3": 3.07, "volume_Å3_per_atom": 19.21, "magnetic_order": "ferrimagnetic", "kind_of_order_is_decided_in_this_method": false, "net_moment_μB_per_formula_unit": 3.83, "dimensions_of_bonding": 3, "is_polar": false, "nearest_neighbours_Å": {"Mn–S": 2.35, "Al–S": 2.39, "Mg–S": 2.42}, "neighbours": {"Mg": "4 S (2 at 2.42 and 2 at 2.43 Å) [MgS₄ tetrahedron, angles 106 to 115°]", "Mn1 and Mn2": "6 S at 2.35 to 2.53 Å [MnS₆ octahedron, angles 82 to 98°]", "Al": "6 S (2 at 2.39 and 4 at 2.44 Å) [AlS₆ octahedron, angles 85 to 95°]", "S1": "3 Mn (1 at 2.35 and 2 at 2.51 Å) and 1 Mg at 2.42 Å", "S2 and S3": "1 Al at 2.39 to 2.44 Å, 1 Mg at 2.42 to 2.43 Å and 2 Mn at 2.37 to 2.53 Å"}, "shortest_distances_of_other_pairs_Å": {"Mn–Al": 3.58, "Mn–Mn": 3.59}, "lowest_mixture_of_other_formulas": [{"formula": "MnS2", "space_group": "P-3m1", "share_of_atoms": 0.321, "formation_energy_eV_per_atom": -0.782, "structure_is_by_analogy": true}, {"formula": "MgAl2S4", "space_group": "Pnma", "share_of_atoms": 0.25, "formation_energy_eV_per_atom": -1.401, "structure_is_from": "the Materials Project"}, {"formula": "MgS", "space_group": "Fm-3m", "share_of_atoms": 0.214, "formation_energy_eV_per_atom": -1.677, "structure_is_from": "the Materials Project"}, {"formula": "MnS", "space_group": "F-43m", "share_of_atoms": 0.214, "formation_energy_eV_per_atom": -1.12, "structure_is_from": "the Materials Project"}], "energy_above_that_mixture_meV_per_atom": 53}, "structure": {"cell": {"a": 12.25, "b": 7.412, "c": 7.412, "beta": 126.94}, "sites": [["Mg", "4i", 0.3761, 0, 0.1254], ["Mn", "2a", 0, 0, 0], ["Mn", "4f", 0.25, 0.25, 0.5], ["Al", "2c", 0, 0, 0.5], ["S", "4i", 0.2393, 0, 0.2616], ["S", "4i", 0.2436, 0, 0.7175], ["S", "8j", 0.0085, 0.2229, 0.2663]], "relaxed_in": "r²SCAN", "before_relaxation": {"source": "a calculated one from the Materials Project", "space_group": "R-3m", "cell": {"a": 7.292, "c": 17.753}, "sites": [["Mg", "6c", 0, 0, 0.3751], ["Mn", "9d", 0.5, 0, 0.5], ["Al", "3a", 0, 0, 0], ["S", "6c", 0, 0, 0.2385], ["S", "18h", 0.1499, 0.8501, 0.0862]]}}, "notes_on_the_results": {"notes": ["The crystal's relaxation began in space group R-3m with 14 atoms in the primitive cell, and didn't keep that symmetry.", "Through its 4 S, Mg shares corners with 9 Mn and 3 Al. Through its 6 S, each Mn shares edges with 4 Mn and 2 Al, and corners with 6 Mg. Through its 6 S, Al shares edges with 6 Mn, and corners with 6 Mg.", "The formation energy is relative to hcp Mg, antiferromagnetic δ-Mn (lower in r²SCAN than its usual form), fcc Al and orthorhombic S₈.", "The MnS in the mixture lies 45 meV per atom below its usual form, which is in space group Fm-3m (COD 9008675).", "Another structure of this formula, one from the Materials Project in space group R-3m, lies 1 meV per atom above the crystal, which counts as a tie, and has nearly the same volume.", "The magnetic order is undecided, since the lowest states are too close to rank with confidence.", "Against the structure on which the magnetic orders were first compared, the lowest one's relaxation strains the crystal by up to 4.7% and shifts atoms by up to 0.09 Å."]}, "run_times": {"relaxation_and_ground_state": ["The learned potential PET-OMat, first guess at the structure, which DFT may not use (14 atoms): 9 s on 4 vCPUs (Intel Xeon).", "r²SCAN single point (14 atoms, 50 k-points, spin-polarised): 14 s on 4 vCPUs (AMD EPYC).", "r²SCAN single point, 12 runs (spin-polarised): from 8 s (14 atoms, 6×6×6 k-mesh, light settings) to 29 s (28 atoms, 108 k-points, light settings) on 16 vCPUs (AMD EPYC), summing to 3.5 min.", "r²SCAN relaxation, 3 runs (spin-polarised): from 14 s (14 atoms, 175 k-points, 5 steps) to 91 s (28 atoms, 108 k-points, 10 steps) on 16 vCPUs (AMD EPYC), summing to 2.2 min.", "r²SCAN single point with band energies (14 atoms, 7×7×7 k-mesh, bands at 239 k-points, spin-polarised): 36 s on 16 vCPUs (AMD EPYC).", "Together these used 1.7 vCPU-hours."]}}